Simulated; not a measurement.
{"formula": "CaSn(PO4)2", "space_group": "C2/m", "property": "electronic permittivity and Born charges", "method": {"name": "HSE06 perturbation theory, with the ions held, on the structure from r²SCAN", "program": "dft", "known_error": "In our tests of HSE06 on 19 crystals without moments, the electronic permittivity was typically 2% from the measured one, and at worst 35% too low."}, "notes": ["The indices and the reflectance, at normal incidence, hold well below the gap and above the vibrations, and the polarisability is by Clausius and Mossotti's relation. A single permittivity is a mean over directions, and the single index and the reflectance follow from the mean electronic permittivity. The principal indices are listed lowest first, and the birefringence is their spread.", "Tensors have x along a and y in the plane of a and b, and a Born tensor is that of the atom at its site's listed position, with a row for each direction of the field. An element's sites are numbered in the structure's order.", "The structure's stability wasn't tested in HSE06.", "The values leave out spin–orbit coupling.", "The remaining notes are on the crystal's structure and ground state.", "The gap in r²SCAN is typically 20 to 30% too narrow, by our tests."], "values": {"electronic_permittivity": 2.75, "refractive_index": 1.66, "principal_refractive_indices": [1.641, 1.659, 1.671], "birefringence": 0.029, "reflectance_below_the_gap": 0.061, "electronic_polarisability_Å3_per_formula_unit": 13.3, "electronic_permittivity_tensor": [[2.75, 0, -0.05], [0, 2.75, 0], [-0.05, 0, 2.74]], "born_charges_e": [{"site": "Ca", "mean": 2.55, "tensor": [[2.52, 0, 0.06], [0, 2.26, 0], [-0.33, 0, 2.88]]}, {"site": "Sn", "mean": 4.24, "tensor": [[4.39, 0, -0.53], [0, 4.47, 0], [0.43, 0, 3.85]]}, {"site": "P", "mean": 3.61, "tensor": [[3.55, 0, 0.45], [0, 3.96, 0], [-0.4, 0, 3.31]]}, {"site": "O1", "mean": -1.7, "tensor": [[-2.28, 0, -0.92], [0, -1.15, 0], [-0.6, 0, -1.66]]}, {"site": "O2", "mean": -1.63, "tensor": [[-1.74, 0, 0.41], [0, -1.21, 0], [0.62, 0, -1.93]]}, {"site": "O3", "mean": -1.84, "tensor": [[-1.49, -0.78, 0.15], [-0.77, -2.48, 0.3], [0.17, 0.29, -1.54]]}]}, "structure": {"cell": {"a": 7.995, "b": 5.278, "c": 7.177, "beta": 91.45}, "sites": [["Ca", "2a", 0, 0, 0], ["Sn", "2c", 0, 0, 0.5], ["P", "4i", 0.3613, 0, 0.7274], ["O", "4i", 0.247, 0, 0.5527], ["O", "4i", 0.2791, 0, 0.9124], ["O", "8j", 0.0257, 0.2588, 0.2861]], "relaxed_in": "r²SCAN", "starting_structure": "a calculated one, made by putting other elements into a structure from the Materials Project or the Crystallography Open Database and relaxing it with the learned potential PET-OMat"}, "ground_state": {"method": "r²SCAN", "program": "dft", "energy_above_hull_meV_per_atom": 2, "magnetic_order": "none"}, "run_times": {"this_property": ["HSE06 single point (12 atoms, 18 k-points): 8 s on 16 vCPUs (AMD EPYC).", "HSE06 DFPT permittivity and Born charges with their ground state (12 atoms, 18 k-points, further k-points of its own for the field's response): 35 s on 16 vCPUs (AMD EPYC).", "Together these used 11 vCPU-minutes."]}}